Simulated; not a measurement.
{"material": "amorphous SiO₂/largely crystalline HfO₂ with an oxide layer of 75% Mo and 25% Te", "family": "dipole layers between amorphous silica and largely crystalline hafnia", "design": {"dopant": "Te", "codopant": "Mo", "share": 75}, "added_cations_1e14_per_cm2": {"Mo": 5.44, "Te": 1.81}, "method": "Learned potentials made this structure. NEP89 quenched the two films, and PET-MAD relaxed them, and then, with every mass set to 25 u, melted the middle of the stack at 5000 K, held it at 3200 K for 4.5 ps, cooled it to 1400 K in 9 ps and then to 100 K, and relaxed it. r²SCAN at 500 eV (PAW, Γ point, dipole correction) then relaxed it for up to 12 steps, towards 0.12 eV/Å. Atoms tagged 0 stayed where the potentials put them, and those tagged 2 moved as one body. The undoped stacks' and crystalline oxides' values were calculated beforehand in the DFT code, with the same PAW files. A threshold shift is the vacuum step of a blank, which is the same stack with a layer of HfO₂, less this stack's.", "check_against_measurements": "This method missed its check: for six elements, differences between mean shifts were 0.32 V off, where 0.25 was allowed and predicting no change gives 0.44. That supports a large change's direction, and not its size. The other quantities are unchecked. No measured shift was compared for Mo. No measured shift was compared for Te.", "limits": "There is no silicon channel, gate metal or fixed charge, and the layer was put at the interface by hand. The potentials have no explicit long-range electrostatics. PET-MAD's energies favour large dipoles more than r²SCAN's do, so it probably exaggerates differences between layers. The slab's free faces can set its gap. The melt's height is fixed by an assumed volume for each oxide, which the added thickness mostly repeats.", "note": "This is one small glass. Its step scatters from glass to glass by 0.6 to 1.2 V, depending on the layer, so only the mean of many is a prediction. A state's shares are as the DFT code divides it among the atoms, and another division would give other shares.", "zero_of_the_shifts": "The blank only adds HfO₂ to HfO₂, which should shift nothing, yet its vacuum step lies 0.26 ± 0.05 V from that of the stack with no layer, for an unknown cause. So the zero of these shifts is unsure by about that much, and those from the blank were mostly more negative than the measured ones.", "threshold_shift_of_all_cells_V": {"mean": -0.479, "standard_error": 0.072, "cells": 123, "mean_from_the_stack_with_no_layer": -0.195}, "r2SCAN": {"vacuum_step_hafnia_less_silica_eV": -1.239, "slab_gap_eV": 2.657, "highest_filled_state_shares": {"Si": 0.0, "O": 0.94, "Hf": 0.04, "Mo": 0.01, "Te": 0.01}, "lowest_empty_state_shares": {"Si": 0.01, "O": 0.39, "Hf": 0.01, "Mo": 0.6, "Te": 0.0}, "threshold_shift_V": -0.853, "largest_force_left_eV_per_angstrom": 0.069, "dopants": {"Mo": {"effective_coordination_number": 4.08, "oxygen_bond_angstrom": 1.788, "share_of_its_oxygens_on_Si": 0.08, "share_of_its_oxygens_on_Hf": 0.5}, "Te": {"effective_coordination_number": 3.46, "oxygen_bond_angstrom": 1.957, "share_of_its_oxygens_on_Si": 0.29, "share_of_its_oxygens_on_Hf": 0.57}}, "Si_O_Si_bridges": 45, "oxygens_on_one_Si": 6, "O_O_bonds": 0}, "structure_from_the_learned_potentials": {"cell_angstrom": [10.5, 10.5, 31.0], "elements": "Si O Si Si Si O O O O Si O O Si O O O O O Si O O Si O O Si Si O Si O Si O O O O Si O O Si O Si O O O Si Si O Si Si Si O Si O O O Si O O O O O O O O Si O O O O O Si O O O Hf Hf Hf Hf Hf Hf O Hf O Hf O O O O O Hf Hf O O O O Hf O O O Hf O O O O O Hf O O O O Hf Hf Hf Hf O O O O O O O O Hf O Hf O O O Hf O O O O Hf O O O O Hf O Hf O O Hf O Mo O O O O O Te O Mo Mo Te O O O Mo O O Mo O O O O Mo O O O O O O O", "tags": "111101100011101111100011001001100010010001111001001111000110010000110111121221211111212122211222211112121211212212112211112112211122112222221222111111111111111111111111111111", "positions_angstrom": [[9.742, 8.445, 11.783], [7.59, 0.185, 11.916], [7.112, 9.101, 11.887], [2.653, 7.866, 9.476], [8.864, 7.868, 6.509], [9.926, 9.525, 16.952], [2.178, 7.41, 10.949], [5.533, 2.681, 6.846], [7.373, 4.471, 6.206], [2.384, 2.802, 9.062], [2.91, 8.462, 13.311], [9.312, 4.094, 10.475], [4.934, 4.214, 11.688], [10.433, 10.126, 8.737], [4.814, 0.611, 13.596], [8.753, 1.23, 9.911], [9.547, 7.765, 10.315], [3.213, 1.615, 9.775], [8.105, 7.513, 9.582], [9.747, 3.645, 5.557], [7.304, 3.575, 8.65], [9.928, 2.061, 5.937], [5.935, 4.909, 12.762], [0.351, 7.785, 12.71], [4.35, 5.27, 8.966], [6.373, 3.944, 7.357], [3.269, 9.36, 9.447], [0.784, 9.171, 7.725], [3.167, 4.187, 8.847], [2.183, 4.582, 12.999], [0.781, 4.171, 12.327], [6.188, 0.344, 5.827], [8.029, 0.079, 7.673], [1.421, 7.861, 8.41], [0.013, 3.293, 11.191], [2.064, 2.247, 7.598], [4.922, 0.519, 8.18], [4.385, 1.252, 12.175], [10.311, 8.581, 6.588], [8.949, 4.845, 6.339], [3.718, 6.763, 9.045], [2.127, 6.143, 13.461], [8.343, 8.286, 12.571], [8.477, 4.586, 9.199], [4.07, 0.258, 9.529], [1.906, 10.106, 7.042], [2.13, 1.106, 6.465], [9.043, 0.76, 11.432], [5.07, 1.144, 6.68], [5.334, 5.141, 7.697], [5.509, 9.746, 14.15], [5.827, 8.844, 12.818], [4.786, 0.204, 10.993], [7.746, 5.947, 9.694], [7.746, 10.481, 6.067], [3.649, 1.097, 5.882], [9.071, 6.394, 5.834], [5.239, 4.873, 10.262], [2.792, 1.605, 12.562], [9.815, 1.931, 7.566], [0.899, 1.515, 5.466], [4.692, 8.977, 15.288], [9.45, 4.824, 7.896], [9.256, 0.728, 8.505], [8.181, 7.773, 7.994], [7.981, 8.925, 5.627], [2.665, 3.736, 14.311], [7.279, 10.423, 17.441], [8.751, 1.072, 5.35], [1.919, 7.512, 12.526], [7.017, 8.484, 10.357], [1.073, 2.952, 10.008], [7.533, 5.782, 15.129], [7.081, 9.252, 25.221], [0.504, 5.291, 17.721], [8.831, 6.668, 24.122], [5.328, 1.416, 24.12], [3.47, 0.057, 21.511], [5.328, 6.666, 24.123], [5.288, 1.283, 21.928], [5.573, 2.335, 20.08], [8.301, 7.838, 18.345], [7.014, 10.435, 21.566], [5.28, 6.564, 21.965], [1.827, 0.047, 25.591], [0.331, 6.395, 19.71], [0.084, 5.26, 23.643], [1.906, 9.288, 21.828], [0.08, 9.255, 25.222], [1.828, 6.666, 24.127], [0.076, 0.009, 23.638], [1.501, 8.708, 18.519], [1.843, 9.174, 15.65], [3.577, 0.004, 23.636], [0.08, 4.003, 25.224], [7.08, 2.53, 23.832], [1.827, 2.853, 25.647], [3.539, 6.574, 20.107], [0.267, 4.938, 21.294], [10.495, 3.988, 19.279], [8.999, 6.265, 21.952], [8.831, 8.104, 25.649], [0.67, 1.878, 14.503], [5.328, 0.045, 25.592], [7.306, 4.803, 21.431], [0.08, 7.785, 23.832], [9.198, 0.761, 15.341], [6.249, 6.317, 17.372], [8.827, 0.046, 25.596], [9.142, 2.597, 19.541], [8.83, 1.417, 24.121], [3.58, 9.253, 25.22], [8.839, 7.438, 20.258], [1.829, 8.107, 25.65], [5.204, 9.259, 21.783], [6.9, 10.304, 14.726], [7.081, 0.003, 23.636], [3.578, 7.779, 23.834], [5.222, 3.998, 21.283], [7.281, 6.094, 20.056], [9.015, 2.384, 17.45], [1.782, 7.891, 20.428], [0.079, 2.537, 23.829], [3.236, 7.638, 15.148], [1.762, 6.464, 21.988], [7.08, 7.779, 23.833], [8.826, 5.295, 25.593], [3.559, 5.137, 21.57], [10.326, 8.793, 20.65], [8.83, 5.197, 17.614], [5.329, 2.853, 25.646], [3.576, 5.252, 23.64], [0.178, 0.101, 21.508], [6.82, 0.849, 19.834], [7.077, 5.253, 23.638], [3.578, 2.53, 23.832], [5.327, 5.294, 25.596], [3.578, 4.001, 25.223], [8.831, 2.854, 25.649], [1.826, 1.418, 24.118], [5.707, 3.595, 15.357], [5.33, 8.104, 25.647], [7.08, 4.001, 25.221], [1.829, 5.296, 25.603], [8.124, 9.953, 16.081], [1.831, 1.233, 22.042], [10.212, 6.955, 16.718], [10.403, 1.153, 19.866], [8.009, 8.156, 15.799], [3.45, 1.613, 19.952], [2.499, 1.82, 14.502], [8.797, 0.874, 22.001], [6.008, 5.079, 14.619], [0.83, 8.431, 16.929], [5.143, 7.832, 20.425], [3.572, 9.068, 20.0], [4.756, 2.92, 18.182], [9.806, 2.067, 12.009], [7.889, 6.635, 17.076], [2.363, 4.31, 18.318], [4.61, 6.14, 14.953], [3.023, 2.675, 18.455], [5.164, 2.625, 11.831], [0.424, 3.884, 16.297], [10.08, 10.022, 11.582], [9.125, 3.728, 21.424], [9.701, 2.568, 15.794], [7.574, 8.683, 21.012], [2.117, 6.811, 16.66], [8.598, 3.372, 14.824], [7.239, 3.39, 19.872], [2.022, 3.997, 21.201], [2.342, 1.751, 17.189], [3.359, 4.511, 11.905]]}, "structure_after_r2SCAN": {"cell_angstrom": [10.5, 10.5, 31.0], "elements": "Si O Si Si Si O O O O Si O O Si O O O O O Si O O Si O O Si Si O Si O Si O O O O Si O O Si O Si O O O Si Si O Si Si Si O Si O O O Si O O O O O O O O Si O O O O O Si O O O Hf Hf Hf Hf Hf Hf O Hf O Hf O O O O O Hf Hf O O O O Hf O O O Hf O O O O O Hf O O O O Hf Hf Hf Hf O O O O O O O O Hf O Hf O O O Hf O O O O Hf O O O O Hf O Hf O O Hf O Mo O O O O O Te O Mo Mo Te O O O Mo O O Mo O O O O Mo O O O O O O O", "tags": "111101100011101111100011001001100010010001111001001111000110010000110111121221211111212122211222211112121211212212112211112112211122112222221222111111111111111111111111111111", "positions_angstrom": [[9.814, 8.462, 11.77], [7.652, 0.199, 11.912], [7.19, 9.114, 11.892], [2.664, 7.876, 9.475], [8.864, 7.868, 6.509], [10.192, 9.75, 16.899], [2.206, 7.436, 10.956], [5.533, 2.681, 6.846], [7.373, 4.471, 6.206], [2.384, 2.802, 9.062], [3.01, 8.502, 13.286], [9.323, 4.088, 10.481], [4.976, 4.272, 11.706], [10.433, 10.126, 8.737], [5.079, 0.746, 13.61], [8.782, 1.258, 9.911], [9.594, 7.753, 10.314], [3.208, 1.616, 9.78], [8.144, 7.508, 9.588], [9.747, 3.645, 5.557], [7.304, 3.575, 8.65], [9.928, 2.061, 5.937], [5.962, 4.986, 12.788], [0.429, 7.867, 12.728], [4.35, 5.27, 8.966], [6.373, 3.944, 7.357], [3.286, 9.371, 9.455], [0.784, 9.171, 7.725], [3.167, 4.187, 8.847], [2.219, 4.617, 13.004], [0.822, 4.182, 12.326], [6.188, 0.344, 5.827], [8.029, 0.079, 7.673], [1.421, 7.861, 8.41], [0.041, 3.309, 11.201], [2.064, 2.247, 7.598], [4.922, 0.519, 8.18], [4.466, 1.303, 12.223], [10.311, 8.581, 6.588], [8.949, 4.845, 6.339], [3.718, 6.763, 9.045], [2.15, 6.172, 13.444], [8.421, 8.299, 12.566], [8.485, 4.579, 9.204], [4.083, 0.273, 9.552], [1.906, 10.106, 7.042], [2.13, 1.106, 6.465], [9.097, 0.779, 11.425], [5.07, 1.144, 6.68], [5.334, 5.141, 7.697], [5.763, 9.892, 14.181], [5.94, 8.91, 12.877], [4.799, 0.245, 11.019], [7.772, 5.947, 9.704], [7.746, 10.481, 6.067], [3.649, 1.097, 5.882], [9.071, 6.394, 5.834], [5.255, 4.909, 10.262], [2.893, 1.601, 12.703], [9.815, 1.931, 7.566], [0.899, 1.515, 5.466], [4.926, 9.182, 15.344], [9.45, 4.824, 7.896], [9.256, 0.728, 8.505], [8.181, 7.773, 7.994], [7.981, 8.925, 5.627], [2.701, 3.803, 14.332], [7.421, 10.477, 17.546], [8.751, 1.072, 5.35], [1.989, 7.544, 12.544], [7.068, 8.486, 10.37], [1.076, 2.962, 10.003], [7.503, 5.926, 15.275], [7.484, 9.915, 25.38], [0.67, 5.534, 18.031], [9.234, 7.331, 24.281], [5.732, 2.079, 24.279], [3.878, 0.634, 21.664], [5.732, 7.328, 24.282], [5.7, 1.904, 22.059], [5.996, 3.058, 20.269], [8.676, 8.132, 18.444], [7.408, 11.066, 21.726], [5.59, 7.224, 22.12], [2.231, 0.71, 25.75], [0.681, 6.898, 19.902], [0.487, 5.922, 23.802], [2.32, 9.864, 21.969], [0.483, 9.918, 25.381], [2.232, 7.329, 24.286], [0.48, 0.672, 23.797], [1.833, 9.12, 18.56], [2.09, 9.441, 15.643], [3.981, 0.667, 23.795], [0.483, 4.666, 25.383], [7.484, 3.192, 23.991], [2.23, 3.516, 25.806], [3.912, 7.115, 20.21], [0.556, 5.504, 21.545], [10.591, 4.493, 19.659], [9.385, 6.918, 22.111], [9.234, 8.767, 25.808], [0.855, 1.93, 14.93], [5.732, 0.708, 25.751], [7.635, 5.479, 21.66], [0.484, 8.448, 23.991], [9.167, 1.156, 15.68], [6.509, 6.718, 17.618], [9.231, 0.708, 25.755], [9.354, 2.933, 20.119], [9.234, 2.08, 24.28], [3.983, 9.915, 25.379], [9.243, 8.035, 20.374], [2.233, 8.769, 25.809], [5.648, 9.874, 21.842], [7.198, 10.347, 14.738], [7.485, 0.665, 23.795], [3.982, 8.442, 23.993], [5.563, 4.62, 21.512], [7.572, 6.821, 20.333], [9.302, 2.686, 17.92], [2.146, 8.452, 20.54], [0.482, 3.2, 23.988], [3.465, 7.897, 15.155], [2.164, 7.1, 22.148], [7.484, 8.442, 23.992], [9.23, 5.958, 25.752], [3.866, 5.748, 21.742], [10.767, 9.366, 20.761], [9.043, 5.459, 17.712], [5.733, 3.516, 25.805], [3.979, 5.915, 23.799], [0.631, 0.657, 21.674], [7.447, 1.671, 20.055], [7.48, 5.916, 23.797], [3.982, 3.193, 23.992], [5.731, 5.957, 25.755], [3.981, 4.664, 25.382], [9.234, 3.516, 25.808], [2.23, 2.081, 24.277], [5.774, 3.693, 15.402], [5.733, 8.767, 25.806], [7.483, 4.664, 25.38], [2.233, 5.959, 25.762], [8.35, 10.125, 16.2], [2.267, 1.817, 22.199], [10.566, 7.196, 16.935], [10.922, 1.725, 20.064], [8.308, 8.284, 15.858], [3.905, 2.113, 20.053], [2.659, 1.916, 14.662], [9.225, 1.597, 22.08], [6.055, 5.185, 14.66], [1.161, 8.692, 16.996], [5.494, 8.388, 20.512], [3.933, 9.615, 20.151], [5.19, 3.635, 18.406], [9.858, 2.073, 12.028], [8.139, 6.927, 17.214], [2.57, 4.626, 18.631], [4.674, 6.252, 15.026], [3.492, 3.13, 18.55], [5.207, 2.682, 11.81], [0.774, 4.061, 16.67], [10.131, 10.04, 11.537], [9.391, 4.315, 21.837], [9.939, 2.834, 16.265], [8.11, 9.446, 21.04], [2.461, 7.18, 16.733], [8.895, 3.748, 15.333], [7.603, 4.163, 20.085], [2.325, 4.594, 21.522], [2.989, 2.199, 17.208], [3.398, 4.54, 11.915]]}, "run_times": ["melt and quench of 2 cells with the learned potential PET-MAD, 64 runs (174 atoms): 2,649 to 7,517 s each on 4 vCPUs (AMD EPYC, Intel Xeon).", "r²SCAN relaxation, 128 runs (174 atoms): 119 to 996 s each on 16 vCPUs (AMD EPYC, Intel Xeon).", "HSE06 single point, 4 runs (174 atoms): 611 to 1,104 s each on 16 vCPUs (AMD EPYC, Intel Xeon)."]}